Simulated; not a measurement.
{"material": "amorphous SiO₂/largely crystalline HfO₂ with an oxide layer of 50% Gd and 50% Y", "family": "dipole layers between amorphous silica and largely crystalline hafnia", "design": {"dopant": "Y", "codopant": "Gd", "share": 50}, "added_cations_1e14_per_cm2": {"Gd": 3.63, "Y": 3.63}, "method": "Learned potentials made this structure. NEP89 quenched the two films, and PET-MAD relaxed them, and then, with every mass set to 25 u, melted the middle of the stack at 5000 K, held it at 3200 K for 4.5 ps, cooled it to 1400 K in 9 ps and then to 100 K, and relaxed it. r²SCAN in VASP at 420 eV (PAW, Γ point, dipole correction) then relaxed it for up to 12 steps, towards 0.12 eV/Å. Atoms tagged 0 stayed where the potentials put them, and those tagged 2 moved as one body. A threshold shift is the vacuum step of a blank, which is the same stack with a layer of HfO₂, less this stack's. The learned potential is poor for open 4f shells, so it melted Y in place of Gd, and only the DFT relaxation tells the two apart. There Gd is trivalent, with its 4f electrons held in the core, so their levels are left out of the gap. Our DFT code has no PAW file of Eu, Gd or Yb with 4f in the core, so VASP calculated these cells. The undoped ones are our DFT code's.", "check_against_measurements": "This method missed its check: for six elements, differences between mean shifts were 0.32 V off, where 0.25 was allowed and predicting no change gives 0.44. That supports a large change's direction, and not its size. The other quantities are unchecked. Measured with Gd alone, in other stacks: about −0.35 V from a cap of unknown dose, though +0.11 V without the gate's silicon overlayer (Caraveo-Frescas et al., Applied Physics Letters, 2012). Measured with Y alone, in other stacks: −0.14 V for 0.1 nm of its oxide, and −0.22 V for 0.7 nm (Zheng et al., IEEE Transactions on Electron Devices, 2022).", "limits": "There is no silicon channel, gate metal or fixed charge, and the layer was put at the interface by hand. The potentials have no explicit long-range electrostatics. PET-MAD's energies favour large dipoles more than r²SCAN's do, so it probably exaggerates differences between layers. The slab's free faces can set its gap. The melt's height is fixed by an assumed volume for each oxide, which the added thickness mostly repeats.", "note": "This is one small glass. Its step scatters from glass to glass by 0.6 to 1.2 V, depending on the layer, so only the mean of many is a prediction. A state's shares are of its weight inside VASP's PAW spheres, and another division would give other shares.", "zero_of_the_shifts": "The blank only adds HfO₂ to HfO₂, which should shift nothing, yet its vacuum step lies 0.26 ± 0.05 V from that of the stack with no layer, for an unknown cause. So the zero of these shifts is unsure by about that much, and those from the blank were mostly more negative than the measured ones.", "threshold_shift_of_all_cells_V": {"mean": -0.5, "standard_error": 0.072, "cells": 128, "mean_from_the_stack_with_no_layer": -0.236}, "r2SCAN": {"vacuum_step_hafnia_less_silica_eV": -1.707, "slab_gap_eV": 3.762, "highest_filled_state_shares": {"O": 0.94, "Si": 0.0, "Hf": 0.02, "Y": 0.02, "Gd": 0.01}, "lowest_empty_state_shares": {"O": 0.15, "Si": 0.0, "Hf": 0.85, "Y": 0.0, "Gd": 0.0}, "threshold_shift_V": 0.292, "largest_force_left_eV_per_angstrom": 0.615, "dopants": {"Gd": {"effective_coordination_number": 5.2, "oxygen_bond_angstrom": 2.299, "share_of_its_oxygens_on_Si": 0.52, "share_of_its_oxygens_on_Hf": 0.48}, "Y": {"effective_coordination_number": 5.35, "oxygen_bond_angstrom": 2.27, "share_of_its_oxygens_on_Si": 0.6, "share_of_its_oxygens_on_Hf": 0.5}}, "Si_O_Si_bridges": 41, "oxygens_on_one_Si": 16, "O_O_bonds": 0}, "structure_from_the_learned_potentials": {"cell_angstrom": [10.5, 10.5, 29.0], "elements": "O O O O O Si Si O Si Si Si O Si Si O O O Si O Si Si O O Si Si Si O O O O O Si O O O O O O O O Si O O O Si O O O O O O O O Si O O O Si Si O Si Si Si O Si O Si O O O O O Hf O O O Hf O Hf O O O O O O O Hf O O O Hf Hf O O O O Hf O O O O O O Hf Hf O Hf O Hf O O Hf O O Hf Hf O O Hf O Hf O Hf O Hf O Hf O O Hf O Hf O O Hf O O O O O O O Hf Hf O O Y O O Gd Y Gd Gd O Gd O O O O Y O O Y O", "tags": "10101100000011110010110100110001001100111010000101011100101101001011011021122222121211221221222121211111111222211122211221121112221212122121121111111111111111111111", "positions_angstrom": [[8.652, 9.092, 12.061], [6.463, 9.793, 5.267], [6.656, 4.925, 12.508], [7.145, 3.904, 5.648], [4.387, 5.888, 11.958], [9.193, 0.973, 8.963], [5.062, 9.721, 6.105], [4.737, 3.018, 6.191], [2.286, 0.317, 6.184], [1.471, 7.931, 7.453], [6.609, 5.971, 8.54], [3.157, 4.156, 7.921], [7.887, 5.089, 13.569], [10.087, 5.42, 11.491], [1.196, 8.069, 9.02], [8.4, 9.017, 15.616], [5.326, 6.929, 8.165], [5.747, 4.28, 6.382], [0.37, 6.8, 11.18], [3.699, 2.698, 7.38], [1.687, 7.225, 10.286], [4.982, 2.451, 11.306], [3.79, 0.089, 5.548], [5.937, 6.129, 11.63], [8.681, 3.822, 6.216], [6.807, 9.943, 8.534], [9.628, 10.323, 10.015], [3.093, 0.673, 10.719], [4.597, 8.189, 5.995], [6.177, 4.528, 7.933], [0.676, 4.201, 8.56], [3.919, 2.003, 10.172], [8.748, 3.639, 7.835], [8.982, 10.395, 5.328], [0.488, 4.216, 12.021], [6.579, 5.938, 10.143], [1.889, 9.407, 6.896], [8.011, 6.479, 7.819], [9.66, 2.321, 9.754], [7.568, 0.883, 8.816], [2.182, 4.356, 9.176], [4.516, 2.015, 8.599], [4.912, 2.972, 14.107], [9.978, 0.842, 7.544], [9.97, 1.032, 5.928], [5.452, 10.163, 7.644], [8.366, 7.775, 5.505], [2.75, 3.237, 10.254], [2.732, 6.909, 7.201], [2.667, 8.077, 11.161], [0.962, 0.732, 5.32], [3.534, 3.992, 16.466], [0.744, 10.247, 12.07], [2.315, 0.378, 12.174], [9.45, 2.54, 5.568], [2.49, 1.681, 7.058], [6.429, 7.646, 12.089], [7.912, 9.303, 5.846], [6.955, 9.117, 11.606], [6.736, 9.191, 9.971], [9.066, 6.73, 6.56], [9.672, 10.385, 11.633], [4.341, 6.862, 6.856], [4.889, 5.607, 5.951], [3.55, 7.461, 16.317], [9.337, 5.275, 5.878], [9.71, 3.798, 9.104], [6.314, 10.341, 12.392], [0.046, 7.358, 6.89], [2.335, 5.79, 9.848], [9.246, 4.901, 10.19], [7.828, 9.237, 7.48], [9.669, 9.399, 22.193], [6.087, 1.426, 17.474], [1.175, 1.076, 17.825], [0.282, 0.649, 21.914], [7.0, 7.648, 23.284], [5.849, 2.399, 23.723], [4.409, 2.397, 22.204], [3.041, 9.39, 23.666], [6.393, 1.091, 14.944], [0.597, 5.899, 23.729], [8.404, 3.557, 13.74], [5.849, 5.902, 23.723], [10.233, 6.004, 20.089], [8.923, 1.708, 16.883], [7.001, 4.149, 23.289], [3.04, 5.893, 23.677], [1.681, 8.991, 18.937], [0.282, 4.147, 21.917], [9.666, 2.399, 22.196], [8.786, 3.799, 16.816], [3.004, 0.647, 21.718], [5.529, 4.147, 21.908], [3.04, 2.389, 23.682], [6.957, 3.954, 16.004], [9.668, 5.899, 22.192], [10.136, 2.537, 20.086], [0.597, 2.396, 23.733], [3.409, 1.248, 16.36], [6.116, 2.411, 20.27], [8.123, 4.236, 18.604], [4.056, 0.426, 19.212], [6.504, 4.25, 19.744], [2.743, 10.364, 17.956], [2.185, 5.943, 19.429], [7.479, 0.194, 16.403], [5.53, 7.645, 21.898], [4.412, 5.895, 22.203], [3.007, 7.635, 21.718], [8.288, 2.402, 23.661], [7.763, 8.491, 19.693], [0.298, 3.926, 17.682], [7.553, 7.2, 18.33], [1.749, 7.644, 23.303], [1.747, 4.144, 23.309], [8.257, 4.149, 21.704], [9.062, 5.904, 12.676], [3.783, 5.146, 18.325], [8.257, 0.653, 21.704], [6.998, 0.649, 23.287], [4.918, 5.61, 20.003], [1.2, 7.492, 20.03], [8.288, 9.399, 23.654], [0.737, 4.195, 19.582], [7.833, 10.267, 18.535], [5.977, 0.677, 19.347], [3.004, 4.136, 21.725], [0.598, 9.396, 23.73], [4.414, 9.395, 22.195], [4.257, 7.642, 14.857], [1.749, 0.645, 23.305], [0.803, 7.296, 14.298], [0.285, 7.649, 21.909], [1.973, 2.764, 16.876], [5.849, 9.399, 23.717], [8.289, 5.903, 23.656], [9.646, 5.356, 15.719], [8.259, 7.647, 21.702], [6.049, 9.316, 20.169], [5.9, 9.361, 16.417], [5.527, 0.649, 21.902], [5.329, 2.884, 16.165], [1.094, 5.537, 15.284], [9.047, 1.165, 12.402], [0.974, 3.331, 15.209], [4.46, 10.196, 14.975], [3.114, 9.907, 13.21], [7.527, 6.351, 14.542], [3.504, 3.798, 12.689], [6.706, 7.357, 16.381], [9.234, 7.799, 14.04], [9.834, 0.748, 18.943], [3.11, 9.016, 16.532], [6.616, 2.006, 12.901], [2.086, 1.869, 12.825], [2.504, 3.492, 18.81], [2.296, 6.452, 16.633], [9.72, 9.163, 20.077], [0.009, 2.617, 13.326], [2.426, 5.298, 13.81], [5.387, 3.936, 18.136], [2.89, 7.371, 13.123], [4.659, 6.799, 17.313]]}, "structure_after_r2SCAN": {"cell_angstrom": [10.5, 10.5, 29.0], "elements": "O O O O O Si Si O Si Si Si O Si Si O O O Si O Si Si O O Si Si Si O O O O O Si O O O O O O O O Si O O O Si O O O O O O O O Si O O O Si Si O Si Si Si O Si O Si O O O O O Hf O O O Hf O Hf O O O O O O O Hf O O O Hf Hf O O O O Hf O O O O O O Hf Hf O Hf O Hf O O Hf O O Hf Hf O O Hf O Hf O Hf O Hf O Hf O O Hf O Hf O O Hf O O O O O O O Hf Hf O O Y O O Gd Y Gd Gd O Gd O O O O Y O O Y O", "tags": "10101100000011110010110100110001001100111010000101011100101101001011011021122222121211221221222121211111111222211122211221121112221212122121121111111111111111111111", "positions_angstrom": [[8.701, 9.099, 11.917], [6.463, 9.793, 5.267], [6.867, 5.006, 12.707], [7.145, 3.904, 5.648], [4.574, 5.814, 11.886], [9.202, 0.983, 8.946], [5.062, 9.721, 6.105], [4.737, 3.018, 6.191], [2.286, 0.317, 6.184], [1.471, 7.931, 7.453], [6.609, 5.971, 8.54], [3.157, 4.156, 7.921], [8.146, 5.074, 13.886], [10.179, 5.418, 11.526], [1.191, 8.045, 9.017], [8.674, 9.275, 15.335], [5.326, 6.929, 8.165], [5.747, 4.28, 6.382], [0.425, 6.84, 11.215], [3.699, 2.698, 7.38], [1.72, 7.22, 10.279], [5.024, 2.424, 11.223], [3.79, 0.089, 5.548], [6.147, 6.069, 11.688], [8.681, 3.822, 6.216], [6.807, 9.943, 8.534], [9.717, 10.307, 9.918], [3.133, 0.599, 10.586], [4.597, 8.189, 5.995], [6.177, 4.528, 7.933], [0.676, 4.201, 8.56], [3.928, 1.97, 10.136], [8.748, 3.639, 7.835], [8.982, 10.395, 5.328], [0.708, 4.256, 11.963], [6.692, 5.882, 10.147], [1.889, 9.407, 6.896], [8.011, 6.479, 7.819], [9.651, 2.328, 9.749], [7.577, 0.885, 8.819], [2.181, 4.337, 9.179], [4.516, 2.015, 8.599], [5.071, 3.016, 13.922], [9.978, 0.842, 7.544], [9.97, 1.032, 5.928], [5.452, 10.163, 7.644], [8.366, 7.775, 5.505], [2.745, 3.191, 10.23], [2.732, 6.909, 7.201], [2.784, 8.079, 11.047], [0.962, 0.732, 5.32], [4.004, 4.285, 16.141], [0.84, 10.083, 11.977], [2.398, 0.271, 12.046], [9.45, 2.54, 5.568], [2.49, 1.681, 7.058], [6.498, 7.646, 12.068], [7.912, 9.303, 5.846], [6.995, 9.117, 11.605], [6.698, 9.242, 9.987], [9.066, 6.73, 6.56], [9.785, 10.339, 11.528], [4.341, 6.862, 6.856], [4.889, 5.607, 5.951], [3.887, 7.742, 16.029], [9.337, 5.275, 5.878], [9.712, 3.811, 9.108], [6.421, 10.333, 12.487], [0.046, 7.358, 6.89], [2.335, 5.763, 9.865], [9.316, 4.895, 10.231], [7.828, 9.237, 7.48], [10.27, 9.725, 21.768], [6.682, 1.851, 17.24], [1.767, 1.338, 17.443], [0.882, 0.975, 21.488], [7.601, 7.974, 22.859], [6.45, 2.725, 23.298], [5.01, 2.723, 21.778], [3.642, 9.716, 23.24], [6.849, 1.418, 14.71], [1.197, 6.225, 23.304], [8.674, 3.49, 13.418], [6.45, 6.228, 23.298], [10.693, 6.349, 19.67], [9.469, 1.924, 16.48], [7.602, 4.475, 22.864], [3.64, 6.22, 23.252], [2.266, 9.269, 18.514], [0.883, 4.473, 21.491], [10.267, 2.725, 21.771], [9.21, 3.911, 16.496], [3.604, 0.973, 21.293], [6.13, 4.473, 21.482], [3.641, 2.715, 23.257], [7.446, 4.238, 15.358], [10.268, 6.225, 21.767], [10.628, 2.861, 19.642], [1.198, 2.722, 23.308], [4.024, 1.576, 16.088], [6.162, 2.787, 19.813], [8.571, 4.407, 18.246], [4.679, 0.444, 18.81], [6.903, 4.559, 19.324], [3.335, 10.604, 17.505], [2.633, 6.203, 19.115], [7.898, 0.466, 16.11], [6.131, 7.971, 21.473], [5.013, 6.221, 21.778], [3.607, 7.961, 21.292], [8.889, 2.729, 23.236], [8.336, 8.769, 19.314], [0.744, 4.408, 17.155], [7.9, 7.418, 18.062], [2.35, 7.97, 22.877], [2.348, 4.47, 22.884], [8.858, 4.475, 21.279], [9.19, 5.896, 12.706], [4.196, 5.466, 17.949], [8.857, 0.979, 21.279], [7.598, 0.976, 22.861], [5.375, 5.9, 19.618], [1.7, 7.819, 19.602], [8.889, 9.726, 23.229], [1.148, 4.553, 19.125], [8.366, 10.56, 18.193], [6.506, 0.957, 19.058], [3.605, 4.463, 21.3], [1.199, 9.723, 23.305], [5.014, 9.721, 21.77], [4.762, 7.776, 14.647], [2.35, 0.971, 22.879], [1.087, 7.413, 14.248], [0.886, 7.976, 21.483], [2.526, 2.995, 16.515], [6.45, 9.725, 23.291], [8.89, 6.229, 23.231], [9.85, 5.205, 15.031], [8.86, 7.973, 21.276], [6.72, 9.639, 19.914], [6.199, 9.815, 16.234], [6.128, 0.975, 21.476], [5.75, 3.112, 15.851], [1.386, 5.66, 15.104], [9.223, 1.137, 12.292], [1.512, 3.419, 14.876], [4.976, 10.425, 14.446], [3.289, 9.872, 13.059], [7.812, 6.61, 14.534], [3.499, 3.803, 12.589], [6.945, 7.762, 16.151], [9.518, 7.893, 13.786], [10.479, 0.948, 18.579], [3.423, 9.302, 16.031], [6.876, 2.319, 12.672], [2.173, 1.75, 12.695], [2.899, 3.805, 18.418], [2.695, 6.669, 16.372], [10.334, 9.411, 19.662], [0.178, 2.621, 13.239], [2.7, 5.48, 13.713], [5.92, 4.408, 17.63], [3.277, 7.451, 12.975], [4.944, 7.254, 17.179]]}, "run_times": ["melt and quench of 2 cells with the learned potential PET-MAD, 64 runs (164 atoms): 1,919 to 4,267 s each on 4 vCPUs (AMD EPYC, Intel Xeon).", "r²SCAN relaxation in VASP, 128 runs (164 atoms): 941 to 3,904 s each on 16 vCPUs (AMD EPYC, Intel Xeon).", "HSE06 single point in VASP, 4 runs (164 atoms): 1,253 to 2,311 s each on 16 vCPUs (AMD EPYC, Intel Xeon)."]}